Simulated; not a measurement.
{"material": "amorphous SiO₂/largely crystalline HfO₂ with an oxide layer of 50% In and 50% Zr", "family": "dipole layers between amorphous silica and largely crystalline hafnia", "design": {"dopant": "Zr", "codopant": "In", "share": 50}, "added_cations_1e14_per_cm2": {"In": 3.63, "Zr": 3.63}, "method": "Learned potentials made this structure. NEP89 quenched the two films, and PET-MAD relaxed them, and then, with every mass set to 25 u, melted the middle of the stack at 5000 K, held it at 3200 K for 4.5 ps, cooled it to 1400 K in 9 ps and then to 100 K, and relaxed it. r²SCAN at 500 eV (PAW, Γ point, dipole correction) then relaxed it for up to 12 steps, towards 0.12 eV/Å. Atoms tagged 0 stayed where the potentials put them, and those tagged 2 moved as one body. The undoped stacks' and crystalline oxides' values were calculated beforehand in the DFT code, with the same PAW files. A threshold shift is the vacuum step of a blank, which is the same stack with a layer of HfO₂, less this stack's.", "check_against_measurements": "This method missed its check: for six elements, differences between mean shifts were 0.32 V off, where 0.25 was allowed and predicting no change gives 0.44. That supports a large change's direction, and not its size. The other quantities are unchecked. No measured shift was compared for In. No measured shift was compared for Zr.", "limits": "There is no silicon channel, gate metal or fixed charge, and the layer was put at the interface by hand. The potentials have no explicit long-range electrostatics. PET-MAD's energies favour large dipoles more than r²SCAN's do, so it probably exaggerates differences between layers. The slab's free faces can set its gap. The melt's height is fixed by an assumed volume for each oxide, which the added thickness mostly repeats.", "note": "This is one small glass. Its step scatters from glass to glass by 0.6 to 1.2 V, depending on the layer, so only the mean of many is a prediction. A state's shares are as the DFT code divides it among the atoms, and another division would give other shares.", "zero_of_the_shifts": "The blank only adds HfO₂ to HfO₂, which should shift nothing, yet its vacuum step lies 0.26 ± 0.05 V from that of the stack with no layer, for an unknown cause. So the zero of these shifts is unsure by about that much, and those from the blank were mostly more negative than the measured ones. This layer's mean shift is negative from the blank and positive from the stack with no layer, so the calculation doesn't show which way it moves a threshold.", "threshold_shift_of_all_cells_V": {"mean": -0.121, "standard_error": 0.066, "cells": 128, "mean_from_the_stack_with_no_layer": 0.144}, "r2SCAN": {"vacuum_step_hafnia_less_silica_eV": -1.382, "slab_gap_eV": 2.26, "highest_filled_state_shares": {"Si": 0.07, "O": 0.93, "Hf": 0.0, "Zr": 0.0, "In": 0.0}, "lowest_empty_state_shares": {"Si": 0.53, "O": 0.47, "Hf": 0.0, "Zr": 0.0, "In": 0.0}, "threshold_shift_V": -0.413, "largest_force_left_eV_per_angstrom": 0.601, "dopants": {"In": {"effective_coordination_number": 4.5, "oxygen_bond_angstrom": 2.123, "share_of_its_oxygens_on_Si": 0.25, "share_of_its_oxygens_on_Hf": 0.69}, "Zr": {"effective_coordination_number": 4.21, "oxygen_bond_angstrom": 2.01, "share_of_its_oxygens_on_Si": 0.5, "share_of_its_oxygens_on_Hf": 0.44}}, "Si_O_Si_bridges": 39, "oxygens_on_one_Si": 17, "O_O_bonds": 0}, "structure_from_the_learned_potentials": {"cell_angstrom": [10.5, 10.5, 29.0], "elements": "Si O O Si O O Si O O O O O O O O O O O Si Si O Si O O O O Si Si O O Si O O Si Si O Si O Si Si O O O O Si Si O O O O O O O Si Si O O O Si Si Si O O Si O O O Si O O O Si O O O O Hf O O O O Hf O O O O Hf O O O O O O Hf O Hf O O Hf O O O O Hf Hf Hf Hf Hf O Hf Hf Hf Hf O Hf Hf Hf O Hf O O O O Hf O Hf O O O O O O O O O O Hf O O Hf O Hf O O Zr O In O In O O O Zr O In In O O O O Zr O O Zr O O", "tags": "0010011010001101100100001001101110110010011110000110110111001001011101011112112111121122221212222122122211212111212211221112211122121222112221121111111111111111111111", "positions_angstrom": [[9.808, 4.388, 5.975], [6.827, 3.411, 7.769], [10.186, 6.694, 11.27], [0.954, 9.727, 6.423], [6.502, 7.398, 5.427], [5.148, 7.052, 9.861], [3.08, 2.872, 9.428], [2.878, 5.903, 8.331], [7.684, 6.102, 11.063], [0.759, 0.532, 5.437], [5.803, 4.938, 5.979], [9.678, 7.114, 7.431], [5.989, 4.71, 10.052], [3.074, 0.081, 11.577], [9.866, 4.404, 7.59], [3.219, 8.476, 9.202], [6.701, 3.67, 12.428], [4.779, 7.23, 7.264], [6.358, 0.833, 6.411], [9.681, 8.185, 10.862], [8.28, 4.0, 5.581], [10.03, 7.358, 5.867], [0.396, 3.266, 5.482], [7.738, 0.859, 7.309], [5.136, 5.723, 14.886], [0.888, 8.255, 5.741], [6.811, 3.658, 6.172], [9.128, 5.476, 11.307], [2.629, 1.798, 13.456], [4.859, 0.7, 7.127], [0.134, 4.096, 8.924], [0.551, 1.244, 15.018], [8.645, 7.935, 9.641], [3.263, 0.778, 7.561], [5.84, 3.475, 9.08], [3.179, 2.8, 11.044], [3.914, 7.117, 8.607], [10.159, 9.804, 7.445], [6.371, 2.251, 11.775], [6.037, 6.415, 6.622], [4.265, 3.652, 8.588], [1.06, 8.853, 14.186], [6.127, 2.247, 10.12], [1.544, 3.47, 9.11], [6.028, 6.1, 10.822], [0.844, 1.93, 6.287], [7.196, 6.24, 7.781], [6.655, 10.052, 5.43], [10.175, 5.834, 5.301], [0.197, 1.475, 12.402], [9.701, 4.408, 10.16], [2.39, 1.992, 6.85], [0.474, 9.11, 10.515], [3.48, 1.555, 12.098], [7.415, 8.677, 5.824], [8.924, 9.058, 11.979], [9.256, 4.717, 12.736], [3.126, 1.262, 9.086], [9.21, 0.554, 7.956], [8.287, 7.394, 8.199], [10.331, 4.813, 14.041], [6.299, 2.237, 5.566], [8.869, 8.301, 5.18], [1.03, 2.02, 13.681], [10.222, 1.77, 7.487], [5.046, 1.584, 12.439], [7.614, 1.256, 12.064], [5.728, 6.842, 13.885], [7.6, 8.695, 7.466], [9.122, 0.648, 9.546], [2.43, 9.941, 7.091], [1.65, 7.373, 13.812], [1.402, 8.371, 17.038], [8.144, 3.015, 17.906], [6.323, 5.566, 20.066], [6.244, 8.976, 23.809], [6.195, 9.417, 18.576], [5.268, 8.084, 19.587], [2.746, 8.978, 23.811], [9.669, 0.241, 20.133], [7.883, 8.387, 19.051], [9.55, 9.481, 18.54], [5.528, 6.352, 12.348], [4.491, 6.573, 21.807], [0.877, 3.632, 13.821], [2.968, 3.934, 15.904], [4.489, 2.575, 23.383], [9.742, 6.537, 23.768], [0.993, 9.297, 21.998], [2.742, 3.724, 23.821], [9.426, 9.1, 16.464], [6.24, 1.282, 23.754], [4.545, 0.101, 18.238], [2.743, 10.412, 22.278], [0.985, 1.327, 21.798], [6.245, 10.413, 22.281], [4.488, 1.322, 21.797], [6.254, 2.737, 19.882], [9.744, 10.417, 22.284], [9.744, 8.98, 23.816], [3.923, 8.329, 17.044], [4.494, 9.295, 21.992], [7.993, 1.326, 21.802], [4.494, 7.829, 23.388], [0.943, 1.553, 19.607], [7.977, 1.785, 19.721], [0.99, 2.575, 23.388], [2.569, 6.726, 16.9], [6.237, 3.724, 23.811], [1.064, 6.444, 19.695], [8.054, 6.503, 19.622], [4.787, 4.365, 16.343], [7.995, 7.829, 23.388], [4.856, 2.637, 17.573], [6.241, 5.164, 22.287], [2.741, 5.164, 22.293], [4.441, 6.344, 19.681], [0.68, 2.71, 17.685], [0.993, 7.831, 23.393], [9.741, 1.284, 23.758], [9.72, 5.346, 20.0], [2.586, 10.487, 20.124], [6.276, 0.211, 20.192], [9.743, 5.167, 22.294], [7.996, 6.575, 21.806], [0.757, 9.894, 15.801], [7.824, 0.411, 18.137], [6.484, 3.523, 15.589], [7.993, 4.049, 22.001], [7.997, 9.298, 21.996], [2.736, 5.305, 20.243], [2.743, 6.536, 23.764], [2.759, 2.367, 19.186], [2.739, 1.282, 23.749], [0.992, 4.05, 22.006], [6.246, 6.533, 23.758], [2.729, 9.514, 18.306], [8.414, 6.019, 17.681], [4.488, 4.046, 21.996], [7.991, 2.578, 23.388], [9.74, 3.726, 23.82], [4.638, 1.663, 19.617], [7.375, 6.686, 14.301], [0.989, 6.578, 21.81], [9.261, 0.464, 11.496], [2.336, 7.502, 12.359], [6.778, 1.874, 16.774], [1.004, 5.626, 17.834], [7.465, 4.476, 14.127], [2.745, 0.132, 16.322], [5.837, 0.616, 15.525], [10.305, 7.961, 19.51], [4.814, 9.521, 15.636], [6.471, 8.69, 16.65], [8.079, 7.457, 16.161], [2.618, 2.216, 16.928], [5.196, 8.346, 14.076], [0.816, 0.081, 18.106], [0.428, 6.294, 13.935], [2.653, 6.884, 14.968], [2.427, 8.873, 10.925], [4.259, 5.728, 17.738], [9.814, 2.798, 19.805], [9.814, 4.08, 18.042], [9.328, 4.584, 15.283], [2.667, 7.584, 19.129]]}, "structure_after_r2SCAN": {"cell_angstrom": [10.5, 10.5, 29.0], "elements": "Si O O Si O O Si O O O O O O O O O O O Si Si O Si O O O O Si Si O O Si O O Si Si O Si O Si Si O O O O Si Si O O O O O O O Si Si O O O Si Si Si O O Si O O O Si O O O Si O O O O Hf O O O O Hf O O O O Hf O O O O O O Hf O Hf O O Hf O O O O Hf Hf Hf Hf Hf O Hf Hf Hf Hf O Hf Hf Hf O Hf O O O O Hf O Hf O O O O O O O O O O Hf O O Hf O Hf O O Zr O In O In O O O Zr O In In O O O O Zr O O Zr O O", "tags": "0010011010001101100100001001101110110010011110000110110111001001011101011112112111121122221212222122122211212111212211221112211122121222112221121111111111111111111111", "positions_angstrom": [[9.808, 4.388, 5.975], [6.827, 3.411, 7.769], [10.101, 7.022, 11.596], [0.954, 9.727, 6.423], [6.502, 7.398, 5.427], [5.176, 7.058, 9.785], [3.06, 2.889, 9.408], [2.878, 5.903, 8.331], [7.715, 6.147, 11.006], [0.759, 0.532, 5.437], [5.803, 4.938, 5.979], [9.678, 7.114, 7.431], [6.059, 4.734, 9.939], [3.107, 0.139, 11.628], [9.866, 4.404, 7.59], [3.212, 8.486, 9.194], [6.669, 3.807, 12.335], [4.779, 7.23, 7.264], [6.358, 0.833, 6.411], [9.609, 8.4, 10.912], [8.28, 4.0, 5.581], [10.03, 7.358, 5.867], [0.396, 3.266, 5.482], [7.738, 0.859, 7.309], [4.965, 5.897, 14.755], [0.888, 8.255, 5.741], [6.811, 3.658, 6.172], [9.215, 5.708, 11.315], [2.571, 1.878, 13.461], [4.859, 0.7, 7.127], [0.43, 4.573, 8.821], [0.164, 1.282, 14.602], [8.732, 7.948, 9.619], [3.263, 0.778, 7.561], [5.837, 3.457, 9.06], [3.179, 2.833, 11.026], [3.914, 7.117, 8.607], [10.159, 9.804, 7.445], [6.342, 2.339, 11.784], [6.037, 6.415, 6.622], [4.265, 3.652, 8.588], [0.793, 8.982, 13.991], [6.097, 2.255, 10.136], [1.58, 3.52, 9.054], [6.073, 6.096, 10.723], [0.844, 1.93, 6.287], [7.196, 6.24, 7.781], [6.655, 10.052, 5.43], [10.175, 5.834, 5.301], [0.33, 1.768, 12.011], [10.045, 4.956, 10.084], [2.39, 1.992, 6.85], [0.418, 9.306, 10.558], [3.468, 1.637, 12.123], [7.415, 8.677, 5.824], [8.75, 9.308, 11.914], [9.322, 4.856, 12.701], [3.132, 1.265, 9.089], [9.21, 0.554, 7.956], [8.287, 7.394, 8.199], [10.341, 4.914, 14.049], [6.299, 2.237, 5.566], [8.869, 8.301, 5.18], [0.947, 2.129, 13.472], [10.222, 1.77, 7.487], [5.027, 1.692, 12.497], [7.635, 1.444, 12.174], [5.684, 6.843, 13.681], [7.6, 8.695, 7.466], [9.012, 0.629, 9.535], [2.43, 9.941, 7.091], [1.598, 7.602, 13.742], [1.145, 8.458, 16.697], [7.783, 2.988, 17.628], [5.926, 5.718, 19.861], [5.826, 9.047, 23.603], [5.619, 9.465, 18.268], [4.743, 8.277, 19.49], [2.328, 9.05, 23.605], [9.212, 0.293, 19.941], [7.339, 8.445, 18.805], [9.023, 9.563, 18.351], [5.464, 6.246, 12.205], [4.072, 6.644, 21.6], [0.856, 3.716, 13.804], [2.64, 4.392, 15.893], [4.071, 2.646, 23.177], [9.324, 6.608, 23.562], [0.574, 9.369, 21.791], [2.324, 3.795, 23.614], [9.085, 9.171, 16.286], [5.822, 1.354, 23.547], [4.081, 0.319, 18.153], [2.325, 10.484, 22.071], [0.566, 1.399, 21.592], [5.826, 10.485, 22.074], [4.07, 1.394, 21.591], [5.893, 2.861, 19.673], [9.326, 10.488, 22.077], [9.326, 9.052, 23.609], [3.73, 8.575, 17.02], [4.075, 9.367, 21.786], [7.575, 1.398, 21.595], [4.076, 7.9, 23.181], [0.538, 1.605, 19.393], [7.553, 1.815, 19.495], [0.572, 2.646, 23.182], [2.25, 6.793, 16.728], [5.819, 3.795, 23.604], [0.641, 6.509, 19.465], [7.698, 6.616, 19.422], [4.553, 4.562, 16.188], [7.577, 7.901, 23.182], [4.465, 2.808, 17.349], [5.822, 5.235, 22.08], [2.323, 5.236, 22.087], [4.046, 6.496, 19.514], [0.338, 2.774, 17.471], [0.575, 7.903, 23.186], [9.322, 1.356, 23.552], [9.338, 5.381, 19.789], [2.075, 10.545, 19.925], [5.874, 0.295, 19.966], [9.324, 5.238, 22.088], [7.578, 6.647, 21.599], [0.395, 10.032, 15.632], [7.34, 0.427, 17.891], [6.195, 3.58, 15.393], [7.575, 4.121, 21.794], [7.578, 9.369, 21.789], [2.329, 5.426, 20.031], [2.325, 6.608, 23.558], [2.352, 2.483, 19.089], [2.32, 1.353, 23.542], [0.574, 4.122, 21.799], [5.828, 6.605, 23.552], [2.322, 9.664, 18.079], [8.022, 6.011, 17.495], [4.07, 4.118, 21.789], [7.572, 2.649, 23.181], [9.322, 3.798, 23.614], [4.256, 1.799, 19.499], [7.299, 6.631, 14.144], [0.57, 6.649, 21.604], [9.247, 0.677, 11.462], [2.26, 7.63, 12.268], [6.306, 1.879, 16.539], [0.635, 5.716, 17.607], [7.447, 4.454, 14.077], [2.248, 0.355, 16.242], [5.322, 0.507, 15.44], [9.744, 7.955, 19.261], [4.489, 9.307, 15.283], [6.122, 8.59, 16.392], [7.815, 7.499, 16.01], [2.316, 2.478, 16.8], [5.256, 8.379, 13.706], [0.311, 0.101, 17.914], [0.611, 6.332, 14.143], [2.755, 7.486, 14.853], [2.386, 9.009, 10.864], [4.046, 5.958, 17.542], [9.398, 2.836, 19.565], [9.414, 4.121, 17.82], [9.264, 4.647, 15.236], [2.22, 7.634, 18.798]]}, "run_times": ["melt and quench of 2 cells with the learned potential PET-MAD, 64 runs (166 atoms): 2,356 to 4,833 s each on 4 vCPUs (AMD EPYC, Intel Xeon).", "r²SCAN relaxation, 128 runs (166 atoms): 92 to 1,070 s each on 16 vCPUs (AMD EPYC, Intel Xeon).", "HSE06 single point, 4 runs (166 atoms): 469 to 972 s each on 16 vCPUs (AMD EPYC, Intel Xeon)."]}